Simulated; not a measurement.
{"formula": "LuAu2", "space_group": "I4/mmm", "property": "relaxed structure and ground state", "method": {"name": "LAK", "program": "VASP 6.6.1", "in_general": "The crystal is relaxed with density functional theory in VASP, a plane-wave PAW code, using LAK, a meta-GGA functional, with spin. DFT starts from a learned potential's guess (PET-MAD or PET-OMat) where that lies near the starting structure, and from the starting structure too where the guess goes far. A few collinear magnetic orders are tried wherever a moment survives, and the relaxation keeps the starting symmetry unless such an order lowers it. All this is at 0 K, for perfectly ordered crystals, without zero-point energy, spin–orbit coupling, a Hubbard U or long-range dispersion forces. VASP gives the energies, forces and stresses, and our own optimiser moves the atoms and the cell, with the stress corrected for the finite cutoff."}, "structure": {"cell": {"a": 3.718, "c": 9.115}, "sites": [["Lu", "2a", 0, 0, 0], ["Au", "4e", 0, 0, 0.3379]], "relaxed_in": "LAK", "starting_structure": "a calculated one from the Materials Project", "before_relaxation": {"space_group": "I4/mmm", "cell": {"a": 3.645, "c": 8.897}, "sites": [["Lu", "2a", 0, 0, 0], ["Au", "4e", 0, 0, 0.3361]]}}, "values": {"volume_Å3_per_atom": 21.0, "density_g_per_cm3": 14.99, "formation_energy_eV_per_atom": -0.833, "band_gap_eV": 0.0, "magnetic_order": "none"}, "notes_on_the_results": {"notes": ["Relaxed LuAu₂: space group I4/mmm, 3 atoms in the primitive cell, 21.00 Å³ per atom, 14.99 g/cm³", "Neighbours: Lu has 10 Au (8 at 3.02 and 2 at 3.08 Å). Au has 5 Au (1 at 2.96 and 4 at 3.08 Å) and 5 Lu (4 at 3.02 and 1 at 3.08 Å). The shortest Lu–Lu distance is 3.72 Å.", "Formation energy: −0.833 eV per atom, from hcp Lu (space group P6_3/mmc, ferromagnetic in LAK, unlike the real metal) and fcc Au (space group Fm-3m).", "Magnetism: no moments. No lower state came from starting with parallel spins.", "Band gap (LAK): none, so it is a metal. The density of states at the Fermi level, averaged over about 0.1 eV, is 0.33 per eV per atom."]}, "run_times": {"this_calculation": ["VASP, LAK single point, 3 runs (3 atoms, light settings): from 63 s (75 k-points, spin-polarised) to 3.3 min (400 k-points, spin-polarised) on 4 vCPUs (Intel Xeon), summing to 6.0 min.", "The learned potential PET-OMat, finite-difference Hessian to precondition DFT's relaxation, 2 runs (3 atoms): 10 to 13 s each on 4 vCPUs.", "VASP, LAK relaxation (3 atoms, 400 k-points, 4 steps): 9.9 min on 4 vCPUs (Intel Xeon).", "VASP, LAK relaxation (3 atoms, 1,600 k-points, 3 steps): 6.4 min on 16 vCPUs (AMD EPYC).", "VASP, LAK single point with band energies (3 atoms, 864 k-points, bands at 153 k-points): 3.0 min on 16 vCPUs (AMD EPYC).", "Together these used 3.6 vCPU-hours."]}}